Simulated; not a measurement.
{"formula": "HfAs2", "space_group": "P4/nmm", "property": "relaxed structure and formation energy", "method": {"name": "r²SCAN", "program": "dft", "known_error": "On compounds other than oxides and halides in our tests, it missed measured formation enthalpies by 0.06 eV per atom and volumes by 1.6% on average. Its competing phases and elements may have used any of our builds. Put on one zero, their energies agreed within 0.13 meV per atom in nine of ten, but about one magnetic run in fifty ended in another state."}, "notes": ["A learned potential took the relaxation's first steps, and DFT finished it. No distortion of lower symmetry was looked for, except any that an order of spins or orbitals brings, so the crystal may be unstable against one.", "The values with spin–orbit coupling rest on a further run, with no atom moved. All the others leave it out.", "The hull is built from a list of measured and predicted phases of these elements, in the same method. Most of those were relaxed by a learned potential and then loosely by DFT, which in a few left the potential's cell as it was.", "In our tests the cohesive energies of 22 transition metals missed by 0.4 eV per atom on average, and a compound carries its elements' errors in proportion.", "The states at the Fermi level are averaged over about 0.1 eV.", "A label such as As1 counts that element's sites, in the structure's order.", "The formation energy is relative to hcp Hf and black As (not its usual form)."], "structure": {"origin_choice": 2, "cell": {"a": 3.743, "c": 8.082}, "sites": [["Hf", "2c", 0.25, 0.25, 0.2696], ["As", "2a", 0.75, 0.25, 0], ["As", "2c", 0.25, 0.25, 0.6178]], "relaxed_in": "r²SCAN", "before_relaxation": {"source": "a calculated one from the Alexandria database", "space_group": "P4/nmm", "origin_choice": 2, "cell": {"a": 3.765, "c": 8.097}, "sites": [["Hf", "2c", 0.25, 0.25, 0.2681], ["As", "2a", 0.75, 0.25, 0], ["As", "2c", 0.25, 0.25, 0.6181]]}}, "values": {"formation_energy_eV_per_atom": -0.82, "energy_above_hull_meV_per_atom": 21, "cohesive_energy_eV_per_atom": 4.85, "band_gap_eV": 0.0, "states_at_fermi_level_per_eV_per_atom": 0.34, "unenhanced_sommerfeld_coefficient_mJ_per_K2_per_mol_of_atoms": 0.8, "density_g_per_cm3": 9.63, "volume_Å3_per_atom": 18.87, "magnetic_order": "none", "formation_energy_with_spin_orbit_eV_per_atom": -0.818, "band_gap_with_spin_orbit_eV": 0.0, "states_at_fermi_level_with_spin_orbit_per_eV_per_atom": 0.35, "dimensions_of_bonding": 3, "is_polar": false, "nearest_neighbours_Å": {"As–As": 2.65, "Hf–As": 2.8}, "neighbours": {"Hf": "9 As (4 at 2.80, 1 at 2.81 and 4 at 2.87 Å)", "As1": "4 As at 2.65 Å and 4 Hf at 2.87 Å", "As2": "5 Hf (4 at 2.80 and 1 at 2.81 Å)"}, "shortest_distances_of_other_pairs_Å": {"Hf–Hf": 3.74}, "lowest_mixture_of_other_formulas": [{"formula": "Hf5As9", "space_group": "P4/n", "share_of_atoms": 0.933, "formation_energy_eV_per_atom": -0.871, "structure_is_by_analogy": true}, {"formula": "As", "share_of_atoms": 0.067}], "energy_above_that_mixture_meV_per_atom": -8}, "notes_on_the_results": {"notes": ["Through its 9 As, Hf shares faces with 4 Hf, edges with 8 Hf, and corners with 4 Hf.", "The crystal lies 21 meV per atom above another structure of this formula, one from the Materials Project in space group Pnma. That structure has a formation energy of −0.842 eV per atom and 18.8 Å³ per atom, and is listed with 12 atoms in its primitive cell. On its own mesh of k-points, that structure's gap is zero in r²SCAN. The Materials Project or the COD lists a sample in that space group.", "No lower state came from starting with parallel spins."]}, "run_times": {"relaxation_and_ground_state": ["The learned potential PET-MAD, first guess at the structure, which DFT may not use (6 atoms): 18 s on 4 vCPUs (AMD EPYC).", "r²SCAN single point, 5 runs (6 atoms): from 7 s (294 k-points, light settings) to 13 s (768 k-points) on 4 vCPUs (AMD EPYC), summing to 48 s.", "r²SCAN relaxation (6 atoms, 384 k-points, 5 steps): 13 s on 4 vCPUs (AMD EPYC).", "r²SCAN relaxation (6 atoms, 768 k-points, 5 steps): 10 s on 16 vCPUs (AMD EPYC).", "r²SCAN single point with band energies (6 atoms, 384 k-points, bands at 198 k-points): 15 s on 4 vCPUs (AMD EPYC).", "r²SCAN single point with density of states (6 atoms, 216 k-points, 1,728-point k-mesh for the density of states): 12 s on 4 vCPUs (AMD EPYC).", "r²SCAN+SOC single point with density of states (6 atoms, 216 k-points, 1,728-point k-mesh for the density of states): 12 s on 16 vCPUs (AMD EPYC).", "Together these used 13 vCPU-minutes."]}}